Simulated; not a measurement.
{"formula": "TlSr4Fe2O9", "space_group": "Fmm2", "property": "magnetic ground state among collinear orders", "method": {"name": "r²SCAN+U (U = 2.5 eV on Fe)", "program": "dft", "known_error": "On oxides and halides with a U in our tests, it told rightly whether a magnet has a net moment or is an antiferromagnet in 158 of 184, missed measured ordered moments by 0.3 μB on average, and gave an order to 10 of 11 that really have none. Its competing phases and elements may have used any of our builds. Put on one zero, their energies agreed within 0.13 meV per atom in nine of ten, but about one magnetic run in fifty ended in another state."}, "notes": ["The moments are spins alone, and a site's is that within a sphere whose radius is about 0.4 of its atom's shortest bond.", "A label such as O3 counts that element's sites, in the structure's order.", "The values with spin–orbit coupling rest on a further run, with no atom moved and the spins started along c. All the others leave it out."], "caution": "Some of these results are doubtful; see the notes after them.", "values": {"magnetic_order": "antiferromagnetic", "kind_of_order_is_decided_in_this_method": false, "net_moment_μB_per_formula_unit": 0.0, "site_moments_μB": {"Fe": [3.63, -3.63], "O3": [0.2, -0.2], "O4": [0.11, -0.11]}, "with_spin_orbit": {"sizes_of_spin_moments_μB": {"Fe": 3.63, "O": {"from": 0.0, "to": 0.2}}}, "without_it_on_the_same_k_points": {"sizes_of_spin_moments_μB": {"Fe": 3.63, "O": {"from": 0.0, "to": 0.19}}}, "list_of_orders": [{"order": "the ground state's order (spins opposed in none of the Fe–Fe pairs at 3.79 Å, all at 6.74 Å and all at 9.02 Å)", "energy_meV_per_magnetic_atom": -3.9}, {"order": "spins opposed in none of the Fe–Fe pairs at 3.79 Å, all at 6.74 Å and none at 9.02 Å", "energy_meV_per_magnetic_atom": -1.2}, {"order": "spins opposed in none of the Fe–Fe pairs at 3.79 Å, none at 6.74 Å and all at 9.02 Å", "energy_meV_per_magnetic_atom": -1.2}, {"order": "parallel spins", "energy_meV_per_magnetic_atom": 0}, {"order": "spins opposed in all of the Fe–Fe pairs at 3.79 Å, half at 6.74 Å and all at 9.02 Å", "energy_meV_per_magnetic_atom": 165}]}, "structure": {"cell": {"a": 5.352, "b": 30.414, "c": 5.38}, "sites": [["Tl", "4a", 0, 0, 0], ["Sr", "8c", 0, 0.0818, 0.4713], ["Sr", "8c", 0, 0.2052, 0.4703], ["Fe", "8c", 0, 0.1483, 0.9703], ["O", "4a", 0, 0, 0.4333], ["O", "8c", 0, 0.0683, 0.9635], ["O", "8c", 0, 0.2127, 0.9701], ["O", "16e", 0.2497, 0.1428, 0.2204]], "relaxed_in": "r²SCAN+U (U = 2.5 eV on Fe)", "starting_structure": "a calculated one from the Materials Project"}, "ground_state": {"method": "r²SCAN+U", "program": "dft", "energy_above_hull_meV_per_atom": 1}, "notes_on_the_results": {"notes": ["By their coarse meshes of k-points, the list's energies can be several meV off.", "The magnetic order is undecided, since the lowest states are too close to rank with confidence. One of them has a net moment of 9.0 μB per formula unit, and the values are for another. Spins are parallel out to 5.38 Å, and opposed in all of the Fe–Fe pairs at 6.74 Å and in none at 7.59 Å. The spins form alternating (010) layers, 6.2 to 9.0 Å apart. The pairs that O bridges at over 140° are Fe–O–Fe at 3.79 Å (170°), all parallel.", "This is the lowest state found from 12 collinear starts. The list's distances and energies, per Fe, are from rougher runs with fewer k-points, on the structure relaxed from parallel spins. With the full k-points, and relaxed only where that promised a gain, this state lies 2.3 meV per Fe below parallel spins. Relaxing this order promised next to no gain, so its structure is the one to which the parallel start relaxed. The list leaves out further states, from +14.1 up.", "The electrons with a U may settle in several states, and this is the lowest that a search found in this cell.", "The crystal comes out as a metal with its U, which suits insulators: a U favours moments, and an order of charges or orbitals that would open a gap can be missed."]}}